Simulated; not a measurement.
{"formula": "Ti2Si3", "space_group": "Fmmm", "property": "electric field gradients and quadrupole couplings", "method": {"name": "r²SCAN", "program": "dft", "known_error": "In our tests on 74 crystals, 83 quadrupole couplings of various elements lay typically 10% from the measured ones, and within 25% four times in five, though small ones can be far off."}, "notes": ["The gradients are for atoms at rest. Vzz is the tensor's principal value of largest size. A coupling is the size of eQVzz/h, for the isotope's tabulated quadrupole moment Q (Stone, IAEA, INDC(NDS)-0833, 2021). A site's number counts its element's sites in the structure's order."], "caution": "Some of these results are doubtful; see the notes after them.", "values": {"sites": {"Ti1": {"Vzz_1e21_V_per_m2": 0.62, "asymmetry": 0.19, "Vzz_axis": "along c", "isotope": "49Ti", "quadrupole_coupling_size_MHz": 3.73, "highest_NQR_line_MHz": 0.796}, "Ti2": {"Vzz_1e21_V_per_m2": 1.98, "asymmetry": 0.9, "Vzz_axis": "along a", "isotope": "49Ti", "quadrupole_coupling_size_MHz": 11.8, "highest_NQR_line_MHz": 2.31}, "Si1": {"Vzz_1e21_V_per_m2": -3.5, "asymmetry": 0.39}, "Si2": {"Vzz_1e21_V_per_m2": 3.16, "asymmetry": 0.81}}}, "structure": {"cell": {"a": 6.894, "b": 7.053, "c": 12.04}, "sites": [["Ti", "8f", 0.25, 0.25, 0.25], ["Ti", "8h", 0, 0.2211, 0], ["Si", "8i", 0, 0, 0.187], ["Si", "16n", 0.1952, 0, 0.4037]], "relaxed_in": "r²SCAN", "starting_structure": "a calculated one from the Alexandria database"}, "ground_state": {"method": "r²SCAN", "program": "dft", "energy_above_hull_meV_per_atom": 98, "magnetic_order": "none"}, "notes_on_the_results": {"notes": ["At Si1 and Si2, a coarser mesh of k-points may change the gradient by up to a quarter, or by 0.04 × 10²¹ V/m² where it is small.", "Where the asymmetry is near 1, Vzz's sign and axis say little."]}, "run_times": {"this_property": ["r²SCAN single point with electric field gradients, 2 runs (10 atoms): 9 s (1,458 k-points) and 14 s (2,880 k-points) on 16 vCPUs (AMD EPYC)."]}}